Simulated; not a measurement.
{"material": "amorphous Si₀.₈Al₀.₂O₁.₉ on InGaAs₂", "family": "amorphous insulators on silicon, germanium and other cubic channels", "design": {"channel": "InGaAs2", "host": "Si", "guest": "Al", "share": 0.2, "nitrogen": 0}, "what": "one cell of amorphous Si₀.₈Al₀.₂O₁.₉", "formula": "Al8O76Si32", "method": "Quenched from the melt with the learned potential PET-MAD, which also gave the vibrations, and relaxed with its cell in r²SCAN (our DFT code). The gap with vibrations is from one snapshot, so its difference from the gap at rest is noisy. A gap is at Γ. It passes over one filled level for every 20 anions, and up to as many empty ones that are spread over fewer than ten atoms. The optical permittivity is from r²SCAN in VASP.", "check_against_measurements": {"summary": "This method failed its check, against internal photoemission from one group on 12 channels and photoemission from seven groups on silicon. Between channels, a change in the insulator's conduction edge over the channel's valence edge was 0.68 eV off (root mean square), where 0.5 was allowed and predicting no change gives 0.70. A change of insulator was 0.69 eV off for electrons, against 0.64, and 0.87 for holes, against 0.92. Without silica, both were about twice as far off as predicting no change. Against internal photoemission, the conduction edges of insulators other than silica lay 0.5 eV too low on silicon, on average, and 0.5 eV too high on germanium. Barriers for holes were 0.7 eV too high on average, and Al₂O₃'s and HfO₂'s on silicon 0.9 to 2.3 eV too high. Nine of the alloy channels weren't compared, SiGe among them. The channel's gap, which the barrier for electrons subtracts, is unchecked, as are the density, the permittivity and the bonds.", "properties": {}}, "caveats": ["By our own rule, a cell is partly crystallised if its cations' strongest Bragg peak is over half a perfect crystal's. Glassy ones have 0.15 to 0.4 of it, and some lie between.", "The hybrid's gaps of these glasses can miss those of real films by about 2 eV either way. Silica's is 9.9 eV against a measured 8.9 (Afanas'ev and Stesmans, 2000)."], "quench_ps": 13.8, "partly_crystallised": false, "density_g_cm3": 2.505, "optical_permittivity_zz": 2.323, "gap_ev": {"r2scan": 5.561, "hse06": 6.7, "dielectric_dependent_pbe0": 9.377, "dielectric_dependent_pbe0_with_vibrations": 8.95}, "cations": {"Al": {"anions_around": 4.25, "median_bond_angstrom": 1.767}, "Si": {"anions_around": 4.0, "median_bond_angstrom": 1.616}}, "largest_force_left_ev_angstrom": 0.037, "structure_from_learned_potential": {"lattice_angstrom": [[11.584, 0.0, 0.0], [0.0, 11.584, 0.0], [0.0, 0.0, 11.584]], "sites_fractional": [["Al", 0.6967, 0.4249, 0.9549], ["O", 0.5029, 0.1904, 0.0177], ["O", 0.7879, 0.5854, 0.2463], ["O", 0.4422, 0.4398, 0.6329], ["O", 0.7835, 0.4904, 0.8156], ["O", 0.1552, 0.9279, 0.853], ["Si", 0.8668, 0.9883, 0.1577], ["Al", 0.4746, 0.3179, 0.105], ["O", 0.2502, 0.5585, 0.6446], ["Si", 0.6511, 0.0431, 0.3202], ["O", 0.1933, 0.5208, 0.9763], ["O", 0.9118, 0.2833, 0.3077], ["Si", 0.5946, 0.177, 0.9066], ["Si", 0.1686, 0.8146, 0.9339], ["O", 0.2551, 0.1598, 0.3589], ["O", 0.4634, 0.3787, 0.2573], ["O", 0.6615, 0.2952, 0.885], ["Si", 0.1018, 0.8726, 0.1937], ["O", 0.9537, 0.1178, 0.5858], ["O", 0.6416, 0.5472, 0.6365], ["Si", 0.4497, 0.524, 0.2814], ["Al", 0.9183, 0.4496, 0.741], ["O", 0.8564, 0.4773, 0.4304], ["O", 0.2877, 0.7888, 0.6451], ["Al", 0.5794, 0.6177, 0.5156], ["Si", 0.0821, 0.5681, 0.907], ["O", 0.977, 0.5449, 0.9966], ["O", 0.7563, 0.9992, 0.2396], ["O", 0.8763, 0.5817, 0.649], ["O", 0.1071, 0.2068, 0.2016], ["O", 0.6925, 0.9087, 0.6281], ["O", 0.9748, 0.3055, 0.9937], ["O", 0.9114, 0.1186, 0.1253], ["O", 0.118, 0.3458, 0.3766], ["Si", 0.4439, 0.1058, 0.6875], ["Si", 0.3597, 0.5093, 0.7181], ["O", 0.3185, 0.5726, 0.2597], ["O", 0.2422, 0.6765, 0.4468], ["O", 0.3154, 0.3495, 0.4724], ["Si", 0.0416, 0.313, 0.2651], ["Si", 0.3187, 0.4634, 0.9642], ["O", 0.921, 0.6814, 0.4362], ["Si", 0.215, 0.1193, 0.2299], ["O", 0.4991, 0.7372, 0.5764], ["O", 0.4215, 0.627, 0.7605], ["O", 0.0241, 0.4221, 0.1798], ["Si", 0.4328, 0.8346, 0.941], ["Al", 0.4258, 0.8933, 0.3688], ["O", 0.7278, 0.7197, 0.7584], ["O", 0.3233, 0.1309, 0.1464], ["Al", 0.3795, 0.0939, 0.0125], ["Si", 0.7979, 0.0084, 0.9191], ["Si", 0.2111, 0.264, 0.4416], ["Si", 0.4353, 0.7498, 0.6977], ["O", 0.2884, 0.1163, 0.8972], ["Si", 0.532, 0.6167, 0.0406], ["O", 0.5968, 0.1649, 0.2789], ["O", 0.7012, 0.3758, 0.3089], ["Si", 0.1629, 0.0684, 0.872], ["Si", 0.7423, 0.587, 0.7182], ["Si", 0.0875, 0.1065, 0.6227], ["O", 0.4158, 0.5577, 0.9956], ["Si", 0.7811, 0.8402, 0.7089], ["O", 0.1052, 0.1258, 0.7586], ["O", 0.6474, 0.5689, 0.9825], ["O", 0.9667, 0.9063, 0.2152], ["O", 0.4955, 0.5483, 0.4085], ["O", 0.899, 0.3136, 0.6897], ["O", 0.3033, 0.7792, 0.9421], ["O", 0.1419, 0.9781, 0.5897], ["O", 0.744, 0.1317, 0.6591], ["O", 0.539, 0.2979, 0.4837], ["O", 0.1176, 0.8474, 0.0584], ["O", 0.1558, 0.2067, 0.5548], ["O", 0.3732, 0.783, 0.2905], ["O", 0.608, 0.3856, 0.0892], ["Si", 0.82, 0.3513, 0.3874], ["O", 0.5091, 0.1361, 0.8043], ["O", 0.5187, 0.7526, 0.0154], ["Si", 0.8503, 0.2111, 0.6111], ["Si", 0.9414, 0.6911, 0.5734], ["O", 0.3432, 0.0069, 0.6927], ["O", 0.8085, 0.4271, 0.0722], ["O", 0.5345, 0.0579, 0.5934], ["O", 0.5497, 0.9491, 0.3235], ["O", 0.8922, 0.8066, 0.6312], ["O", 0.5431, 0.58, 0.1837], ["O", 0.7028, 0.6605, 0.4447], ["O", 0.8825, 0.1187, 0.9018], ["O", 0.1762, 0.984, 0.2362], ["O", 0.6709, 0.0629, 0.9311], ["O", 0.47, 0.8364, 0.8003], ["O", 0.3428, 0.3568, 0.0465], ["O", 0.0876, 0.1026, 0.985], ["Si", 0.2739, 0.9345, 0.5971], ["Si", 0.8122, 0.6049, 0.3817], ["O", 0.1501, 0.755, 0.2576], ["O", 0.7071, 0.0509, 0.4489], ["O", 0.3351, 0.9349, 0.4755], ["O", 0.8296, 0.9342, 0.0337], ["Si", 0.9655, 0.1657, 0.0041], ["O", 0.4359, 0.958, 0.9973], ["Si", 0.6714, 0.0388, 0.582], ["Si", 0.4258, 0.3258, 0.555], ["Si", 0.211, 0.6734, 0.5799], ["Al", 0.5713, 0.2971, 0.3406], ["O", 0.0483, 0.4962, 0.7934], ["O", 0.7964, 0.2689, 0.495], ["O", 0.8171, 0.921, 0.8139], ["O", 0.3293, 0.4309, 0.8271], ["Al", 0.7016, 0.4779, 0.1796], ["O", 0.0988, 0.705, 0.8804], ["O", 0.0771, 0.6915, 0.602], ["Si", 0.2674, 0.6965, 0.3096], ["Si", 0.9487, 0.4262, 0.0625], ["O", 0.3862, 0.2211, 0.6379]]}, "structure_after_r2scan": {"lattice_angstrom": [[11.813, 0.179, -0.015], [0.179, 11.313, 0.105], [-0.015, 0.105, 11.565]], "sites_fractional": [["Al", 0.6911, 0.4181, 0.9495], ["O", 0.5042, 0.1822, 0.0207], ["O", 0.7793, 0.5855, 0.2477], ["O", 0.4391, 0.4493, 0.6186], ["O", 0.7846, 0.4818, 0.8139], ["O", 0.1525, 0.9343, 0.8503], ["Si", 0.8702, 0.9784, 0.1662], ["Al", 0.4846, 0.3131, 0.1056], ["O", 0.2456, 0.5634, 0.6627], ["Si", 0.6599, 0.0223, 0.3359], ["O", 0.1894, 0.5029, 0.9669], ["O", 0.9181, 0.2812, 0.3178], ["Si", 0.5898, 0.1683, 0.9064], ["Si", 0.1729, 0.815, 0.9277], ["O", 0.2467, 0.1633, 0.3591], ["O", 0.4743, 0.3733, 0.2556], ["O", 0.6555, 0.2871, 0.8824], ["Si", 0.1107, 0.8701, 0.1918], ["O", 0.9533, 0.1159, 0.5822], ["O", 0.6409, 0.5592, 0.6388], ["Si", 0.4596, 0.5217, 0.2766], ["Al", 0.9185, 0.4456, 0.7405], ["O", 0.8467, 0.4763, 0.4339], ["O", 0.2857, 0.7938, 0.641], ["Al", 0.5837, 0.6202, 0.5099], ["Si", 0.0822, 0.565, 0.9006], ["O", 0.9769, 0.5518, 0.9894], ["O", 0.767, 0.9819, 0.2559], ["O", 0.8742, 0.5803, 0.6474], ["O", 0.1059, 0.2174, 0.1972], ["O", 0.686, 0.9074, 0.6504], ["O", 0.9625, 0.3087, 0.9991], ["O", 0.9118, 0.1128, 0.1348], ["O", 0.1175, 0.3619, 0.3698], ["Si", 0.4407, 0.11, 0.6878], ["Si", 0.366, 0.5134, 0.716], ["O", 0.329, 0.5695, 0.2617], ["O", 0.246, 0.6644, 0.4538], ["O", 0.3135, 0.355, 0.4635], ["Si", 0.0383, 0.3216, 0.265], ["Si", 0.3207, 0.463, 0.9645], ["O", 0.917, 0.6807, 0.4335], ["Si", 0.2121, 0.1236, 0.229], ["O", 0.4919, 0.7544, 0.5539], ["O", 0.432, 0.6327, 0.743], ["O", 0.0047, 0.4332, 0.1813], ["Si", 0.4302, 0.8392, 0.9254], ["Al", 0.4544, 0.8608, 0.4159], ["O", 0.7382, 0.7171, 0.7725], ["O", 0.3185, 0.1317, 0.146], ["Al", 0.3719, 0.1018, 0.0099], ["Si", 0.7976, 0.0042, 0.9249], ["Si", 0.2073, 0.274, 0.4375], ["Si", 0.4316, 0.7603, 0.6832], ["O", 0.2759, 0.1301, 0.8991], ["Si", 0.521, 0.6146, 0.0278], ["O", 0.6021, 0.1461, 0.288], ["O", 0.704, 0.3667, 0.3064], ["Si", 0.1563, 0.0773, 0.8712], ["Si", 0.7433, 0.5866, 0.7207], ["Si", 0.085, 0.1166, 0.6193], ["O", 0.395, 0.5714, 0.0066], ["Si", 0.7863, 0.8393, 0.7195], ["O", 0.0997, 0.1363, 0.7555], ["O", 0.6157, 0.5545, 0.949], ["O", 0.9751, 0.8923, 0.2123], ["O", 0.5117, 0.5467, 0.4007], ["O", 0.8988, 0.3097, 0.6874], ["O", 0.3063, 0.7801, 0.9209], ["O", 0.1446, 0.9882, 0.5834], ["O", 0.746, 0.1298, 0.6679], ["O", 0.5358, 0.2954, 0.4811], ["O", 0.1324, 0.8423, 0.0573], ["O", 0.1481, 0.2224, 0.5525], ["O", 0.3892, 0.7742, 0.3176], ["O", 0.6162, 0.3763, 0.0891], ["Si", 0.819, 0.3476, 0.3894], ["O", 0.499, 0.1363, 0.8082], ["O", 0.5169, 0.7545, 0.0012], ["Si", 0.8479, 0.2069, 0.6127], ["Si", 0.9383, 0.6914, 0.5706], ["O", 0.3393, 0.015, 0.6922], ["O", 0.8009, 0.4463, 0.0634], ["O", 0.5362, 0.0632, 0.5987], ["O", 0.5686, 0.9224, 0.3543], ["O", 0.8865, 0.8084, 0.6288], ["O", 0.547, 0.5758, 0.1716], ["O", 0.7027, 0.672, 0.4449], ["O", 0.8711, 0.1223, 0.9136], ["O", 0.1696, 0.989, 0.233], ["O", 0.667, 0.0489, 0.9236], ["O", 0.4704, 0.8443, 0.785], ["O", 0.3547, 0.3547, 0.0472], ["O", 0.0787, 0.1042, 0.9839], ["Si", 0.2748, 0.9458, 0.5927], ["Si", 0.8077, 0.6085, 0.3813], ["O", 0.168, 0.7559, 0.2614], ["O", 0.7155, 0.0428, 0.4633], ["O", 0.3454, 0.9426, 0.4782], ["O", 0.8265, 0.9301, 0.0428], ["Si", 0.9581, 0.1653, 0.0117], ["O", 0.4259, 0.9626, 0.9842], ["Si", 0.6713, 0.0385, 0.5937], ["Si", 0.4225, 0.3302, 0.5464], ["Si", 0.2062, 0.6743, 0.5838], ["Al", 0.5791, 0.2847, 0.3419], ["O", 0.0453, 0.4938, 0.7887], ["O", 0.7891, 0.2648, 0.4968], ["O", 0.8325, 0.918, 0.8211], ["O", 0.3522, 0.4345, 0.8299], ["Al", 0.6994, 0.4752, 0.1805], ["O", 0.1052, 0.7043, 0.8756], ["O", 0.0731, 0.6943, 0.5964], ["Si", 0.281, 0.6944, 0.3193], ["Si", 0.9386, 0.4364, 0.0594], ["O", 0.3832, 0.2297, 0.6366]]}, "run_times": ["r²SCAN and HSE06 on the channel's crystal in our DFT code (8 atoms): 279 s on 16 vCPUs (AMD EPYC).", "melt, quench and vibrations of the glass with PET-MAD, 6 runs (116 atoms): 2,184 to 2,346 s each on 4 vCPUs (AMD EPYC).", "r²SCAN relaxation of the glass in our DFT code, 6 runs (116 atoms): 107 to 225 s each on 16 vCPUs (AMD EPYC, Intel Xeon).", "levels of the glass in our DFT code, once with HSE06 and twice with dielectric-dependent PBE0, 6 runs (116 atoms): 189 to 423 s each on 16 vCPUs (AMD EPYC).", "melt and quench of the insulator on the channel with PET-MAD, 10 runs (274 atoms): 495 to 1,045 s each on 16 vCPUs (AMD EPYC, Intel Xeon).", "r²SCAN relaxation of the stack in our DFT code, 10 runs (274 atoms): 295 to 503 s each on 16 vCPUs (AMD EPYC, Intel Xeon)."]}